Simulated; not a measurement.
{"formula": "La2Pt6GeB", "space_group": "I4mm", "property": "orbital make-up of the electronic states", "method": {"name": "r²SCAN, with Löwdin's projections of the states", "program": "our DFT code", "known_error": "In our tests on 61 crystals, our DFT code and VASP agreed within 0.05 eV on a centre and 1 point on a share nine times in ten, but another choice of orbitals often changes a share by 10 to 60% of itself, and typically moves a centre by 0.1 eV, or by 0.3 for an early metal's d and 0.7 for a metal's p."}, "notes": ["Our DFT code projects the states on free atoms' orbitals, made orthogonal by Löwdin's method, and our own script averages over energy, so counts and shares are approximate.", "A shell's centre is the mean energy of the middle 80% of its filled states, over all its element's atoms, and its marks are the means around their 10% and 90% points. Its count includes its share of the bonds, so a formally empty shell has one too.", "Energies are from the Fermi level, and states are counted down to −12 eV, or −17 for La 5d, Ge 4s, Ge 4p and B 2p. A shell may have gaps between its marks, so its centre is a mean and needn't be a level. Weight in a distant band can pull a mark far out, and the centre too.", "Densities of states are of both spins, and are converged to about 5%, except beside narrow peaks and in dips. Those at the Fermi level are averaged over about 0.1 eV, so beside a steep edge they take in its tail.", "The rest of the states lies in shells that aren't named, such as most elements' outer s, or in no orbital, as between the atoms. Most metals' empty p shells aren't projected on, so their neighbours' counts and shares take in part of that weight.", "The d shell of La is wide enough to take in part of the neighbours' states, so its weight in the filled states and at the Fermi level can be too high.", "The f shell of La is empty in the free atom, so its count is mixed in from other states, and its weight in the filled states and at the Fermi level depends much on the projection.", "These states are calculated without spin–orbit coupling, which would split Pt 5d."], "structure": {"cell": {"a": 5.83, "c": 10.733}, "sites": [["La", "4b", 0, 0.5, 0], ["Pt", "2a", 0, 0, 0.0531], ["Pt", "2a", 0, 0, 0.5735], ["Pt", "8c", 0.2385, 0.2385, 0.7512], ["Ge", "2a", 0, 0, 0.3548], ["B", "2a", 0, 0, 0.8546]], "relaxed_in": "r²SCAN", "starting_structure": "a calculated one from the Alexandria database"}, "values": {"filled_shells": {"La 5d": {"electrons_per_atom": 2.0, "centre_eV": -3.71, "lower_mark_eV": -6.9, "upper_mark_eV": -0.9}, "La 4f": {"electrons_per_atom": 0.2, "centre_eV": -2.77, "lower_mark_eV": -5.2, "upper_mark_eV": -0.7}, "Pt 5d": {"electrons_per_atom": 8.9, "centre_eV": -3.83, "lower_mark_eV": -5.9, "upper_mark_eV": -2.1}, "Ge 4s": {"electrons_per_atom": 1.3, "centre_eV": -10.24, "lower_mark_eV": -11.3, "upper_mark_eV": -4.2}, "Ge 4p": {"electrons_per_atom": 2.8, "centre_eV": -4.62, "lower_mark_eV": -7.0, "upper_mark_eV": -1.3}, "B 2p": {"electrons_per_atom": 2.4, "centre_eV": -4.74, "lower_mark_eV": -6.9, "upper_mark_eV": -1.4}}, "states_at_the_fermi_level_per_eV_per_atom": 0.42, "mean_states_per_eV_per_atom_in_ranges_from_the_fermi_level": {"−1.5 to 0 eV": 0.28, "−0.3 to 0 eV": 0.28, "0 to 0.3 eV": 0.59, "0 to 1.5 eV": 0.58}, "shares_at_the_fermi_level_percent": {"Pt 5d": 32, "La 5d": 25, "Ge 4p": 8, "B 2p": 7, "La 4f": 3, "Ge 4s": 1, "the rest": 23}, "states_at_the_fermi_level_per_eV_per_atom_of_its_element": {"La 5d": 0.53, "La 4f": 0.072, "Pt 5d": 0.22, "Ge 4s": 0.057, "Ge 4p": 0.32, "B 2p": 0.28}}, "ground_state": {"method": "r²SCAN", "program": "our DFT code", "energy_above_hull_meV_per_atom": 37, "magnetic_order": "none"}, "notes_on_the_results": {"notes": ["Within 1.5 eV of the Fermi level the density of states, per eV and atom and averaged over about 0.1 eV, is highest (0.68) at +0.85 eV. Within 1.5 eV of the Fermi level it is lowest (0.15) at −0.50 eV."]}, "run_times": {"this_property": ["Our DFT code, r²SCAN single point with density of states (10 atoms, 7×7×7 k-mesh, 13×13×13 k-mesh for the density of states): 41 s on 16 vCPUs (AMD EPYC)."]}}